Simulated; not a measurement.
{"formula": "Rh2InTe", "space_group": "P2_1/c", "property": "relaxed structure and formation energy", "method": {"name": "r²SCAN", "program": "dft", "known_error": "On compounds other than oxides and halides in our tests, it missed measured formation enthalpies by 0.06 eV per atom and volumes by 1.6% on average. Its competing phases and elements may have used any of our builds. Put on one zero, their energies agreed within 0.13 meV per atom in nine of ten, but about one magnetic run in fifty ended in another state."}, "notes": ["A learned potential took the relaxation's first steps, and DFT finished it. No distortion of lower symmetry was looked for, except any that an order of spins or orbitals brings, so the crystal may be unstable against one.", "The values with spin–orbit coupling rest on a further run, with no atom moved. All the others leave it out.", "The hull is built from a list of measured and predicted phases of these elements, in the same method. Most of those were relaxed by a learned potential and then loosely by DFT, which in a few left the potential's cell as it was.", "In our tests the cohesive energies of 22 transition metals missed by 0.4 eV per atom on average, and a compound carries its elements' errors in proportion.", "The states at the Fermi level are averaged over about 0.1 eV.", "A label such as Rh1 counts that element's sites, in the structure's order.", "The formation energy is relative to fcc Rh, tetragonal In and trigonal Te.", "Our list of phases has no other structure of this formula, so none was compared."], "values": {"formation_energy_eV_per_atom": -0.413, "energy_above_hull_meV_per_atom": 43, "cohesive_energy_eV_per_atom": 4.3, "band_gap_eV": 0.0, "states_at_fermi_level_per_eV_per_atom": 0.3, "unenhanced_sommerfeld_coefficient_mJ_per_K2_per_mol_of_atoms": 0.7, "density_g_per_cm3": 9.85, "volume_Å3_per_atom": 18.89, "magnetic_order": "none", "formation_energy_with_spin_orbit_eV_per_atom": -0.404, "band_gap_with_spin_orbit_eV": 0.0, "states_at_fermi_level_with_spin_orbit_per_eV_per_atom": 0.3, "dimensions_of_bonding": 3, "is_polar": false, "nearest_neighbours_Å": {"Rh–Te": 2.58, "Rh–In": 2.67}, "neighbours": {"Rh1": "4 Te at 2.60 to 2.72 Å, 2 In at 2.81 and 2.83 Å and 3 Rh (2 at 2.97 and 1 at 3.20 Å)", "Rh2": "2 Te at 2.58 and 2.60 Å, 4 In at 2.67 to 2.86 Å and 2 Rh at 2.98 Å", "In": "6 Rh at 2.67 to 2.86 Å, 1 Te at 3.28 Å and 1 In at 3.33 Å [1 more Te at 3.69 Å]", "Te": "6 Rh at 2.58 to 2.72 Å and 1 In at 3.28 Å [distorted TeRh₆ trigonal prism]"}, "lowest_mixture_of_other_formulas": [{"formula": "RhIn", "space_group": "Pm-3m", "share_of_atoms": 0.5, "formation_energy_eV_per_atom": -0.515, "structure_is_from": "the Materials Project"}, {"formula": "RhTe", "space_group": "P2_1/c", "share_of_atoms": 0.5, "formation_energy_eV_per_atom": -0.397, "structure_is_by_analogy": true}], "energy_above_that_mixture_meV_per_atom": 43}, "structure": {"cell": {"a": 7.933, "b": 6.531, "c": 5.833, "beta": 90.16}, "sites": [["Rh", "4e", 0.1063, 0.2084, 0.0086], ["Rh", "4e", 0.3595, 0.704, 0.4934], ["In", "4e", 0.382, 0.1029, 0.2939], ["Te", "4e", 0.1367, 0.5762, 0.1995]], "relaxed_in": "r²SCAN", "before_relaxation": {"source": "a calculated one from the Alexandria database", "space_group": "P2_1/c", "cell": {"a": 8.053, "b": 6.504, "c": 5.888, "beta": 90.13}, "sites": [["Rh", "4e", 0.106, 0.2049, 0.0101], ["Rh", "4e", 0.359, 0.6998, 0.4923], ["In", "4e", 0.3818, 0.1083, 0.2973], ["Te", "4e", 0.1359, 0.579, 0.197]]}}, "notes_on_the_results": {"notes": ["Through its 4 Te, Rh1 shares edges with 5 Rh, and corners with 10 Rh (Rh–Te–Rh 81 to 142°). Through its 2 Te, Rh2 shares an edge with 1 Rh, and corners with 8 Rh (Rh–Te–Rh 70 to 142°). That count leaves out In.", "The relaxed crystal is itself among the listed phases, one from Alexandria.", "No lower state came from starting with parallel spins.", "Its electrons could fill whole bands, but these overlap the next by at least 0.88 eV."]}, "run_times": {"relaxation_and_ground_state": ["The learned potential PET-MAD, first guess at the structure, which DFT may not use (16 atoms): 16 s on 4 vCPUs (AMD EPYC).", "r²SCAN single point, 4 runs (16 atoms): from 15 s (120 k-points, light settings) to 65 s (280 k-points) on 4 vCPUs (Intel Xeon 6975P-C), summing to 2.6 min.", "r²SCAN single point (16 atoms, 120 k-points, spin-polarised, light settings): 3 s on one H100 GPU.", "r²SCAN relaxation (16 atoms, 120 k-points, 7 steps): 4 s on one H100 GPU.", "r²SCAN single point with band energies (16 atoms, 144 k-points, bands at 224 k-points): 26 s on 16 vCPUs (AMD EPYC).", "r²SCAN single point with density of states (16 atoms, 64 k-points, 512-point k-mesh for the density of states): 4 s on one H100 GPU.", "r²SCAN+SOC single point with density of states (16 atoms, 64 k-points, 512-point k-mesh for the density of states): 5 s on one H100 GPU.", "Together these used 18 vCPU-minutes and 16 s of an H100."]}}